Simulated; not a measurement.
{"formula": "Mn4N", "space_group": "Pm-3m", "property": "dilute substitutional solute", "of": {"solute": "Cu"}, "method": {"name": "r²SCAN supercell, relaxed in a fixed cell and corrected for its strain", "program": "dft", "known_error": "In pure non-magnetic metals, plain r²SCAN missed 22 measured heats of solution by 0.13 eV on average and up to 0.5, 32 changes of volume by 0.6 Å³ and up to 3.8, with transition metals' the worst, and 18 bindings with a vacancy by 0.07 eV and up to 0.2, and all three heats at saturation were 0.3 to 0.7 eV too high; no compound was checked; no magnet was checked in this functional."}, "notes": ["One atom of Cu took the place of one of Mn or N in a ferrimagnetic supercell of 60 atoms that repeats every 9.7 Å, and the atoms were relaxed in the fixed cell. Each of three unlike sites was calculated.", "An element's sites are numbered in the order in which the structure lists them.", "The remaining notes are on the crystal's structure and ground state.", "r²SCAN can give a metal moments that are too large, or that the real one lacks, and can choose the wrong order.", "r²SCAN's large moments on Mn made several metals' volumes over 5% too large in our tests."], "caution": "Some of these results are doubtful; see the notes after them.", "structure": {"cell": {"a": 3.973}, "sites": [["Mn", "1a", 0, 0, 0], ["Mn", "3c", 0, 0.5, 0.5], ["N", "1b", 0.5, 0.5, 0.5]], "relaxed_in": "r²SCAN", "starting_structure": "a calculated one from the Materials Project"}, "values": {"replaces": "Mn", "site": ["Mn", "1a", 0, 0, 0], "heat_of_solution_from_its_element_eV": -0.22, "chemical_potential_of_the_replaced_atom_for_that_heat_from_its_element_eV": -0.04, "heat_of_solution_at_saturation_eV": 0.07, "change_of_volume_Å3_per_solute_atom": -1.8}, "ground_state": {"method": "r²SCAN", "program": "dft", "energy_above_hull_meV_per_atom": 0, "magnetic_order": "ferrimagnetic"}, "notes_on_the_results": {"notes": ["Its heat of solution on Mn1 is −0.22 eV, counted from fcc Cu (space group Fm-3m), so dissolving it gives off heat. That is for the growth of the host that favours the solute most, with a chemical potential, counted from the element at 0 K, of −0.04 eV for Mn, in equilibrium with solid Mn₂N (structure by analogy). The heat would be 1.00 eV on Mn2 and 3.79 eV on N, in the growth that favours each. So those differences needn't be site preferences. The Cu prefers the site of Mn1 to that of N by 4.17 eV where the host is grown poorest in Mn, and the site of Mn1 to that of N by 3.96 eV where it is poorest in N. At saturation the heat on Mn1 is 0.07 eV, with chemical potentials, counted from the elements at 0 K, of −0.28 eV for Cu and −0.04 eV for Mn, in equilibrium with solid Mn₂Cu from our own calculations and solid Mn₃N₂ from the Materials Project. That heat depends on how stable solid Mn₂Cu really is, for which only a predicted structure was used. The higher the heat at saturation, the less dissolves.", "With the Cu on Mn1, relaxing moves the nearest atoms: 12 Mn by 0.02 Å inwards. The Cu stays on the site, and as nearest neighbours has 12 Mn at 2.79 Å. By the cell's stress and the host's bulk modulus, each atom of Cu would shrink the crystal by 1.8 Å³, or 14% of a mean atom's volume. The Cu has next to no moment. It changes the crystal's net moment by +4.99 μB.", "On Mn2 the Cu would change the volume by −1.6 Å³, has a moment of 0.13 μB against the host's, and has 2 N at 1.98 Å. On N it would change the volume by +17.5 Å³, ends 0.73 Å off the site, has a moment of 0.23 μB along the host's, and has 7 Mn at 2.18 to 2.58 Å.", "No site between the atoms was calculated. Each cell was relaxed again after the Cu had been pushed 0.3 Å off its place, so that no symmetry could hold it. That lowered the cell's energy by 0.23 eV for the lone Cu on N, and the results above are for that form. A lower form may still have been missed. Zero-point motion and the entropy of vibrations are left out.", "The remaining notes are on the crystal's structure and ground state.", "Learned potentials relaxed some other structures of this formula and put them higher, and DFT didn't calculate them, so one may still be lower."]}, "run_times": {"this_property": ["Choice of a supercell: 3 s on 16 vCPUs (AMD EPYC).", "r²SCAN single point, 3 runs (5 atoms, 2,304 k-points, spin-polarised): 45 to 53 s each on 4 vCPUs (AMD EPYC), summing to 2.5 min.", "r²SCAN single point, 12 runs (60 atoms, spin-polarised): from 52 s (3×3×3 k-mesh) to 12 min (192 k-points) on 16 vCPUs, summing to 41 min.", "r²SCAN relaxation in a fixed cell, 10 runs (60 atoms, 3×3×3 k-mesh, spin-polarised): from 49 s (3 steps) to 5.9 min (8 steps) on 16 vCPUs (AMD EPYC), summing to 24 min.", "Together these used 17 vCPU-hours.", "Its runs, timed or not, include those on the perfect crystal, but not any shared ones behind its elements' energies and its competing phases."]}}